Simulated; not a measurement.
{"formula": "SrPd3Ga2", "space_group": "P6/mmm", "property": "electric field gradients and quadrupole couplings", "method": {"name": "r²SCAN", "program": "our DFT code", "known_error": "In our tests on 74 crystals, 83 quadrupole couplings of various elements lay typically 10% from the measured ones, and within 25% four times in five, though small ones can be far off."}, "notes": ["The gradients are for atoms at rest. Vzz is the tensor's principal value of largest size. A coupling is the size of eQVzz/h, for the isotope's tabulated quadrupole moment Q (Stone, IAEA, INDC(NDS)-0833, 2021).", "The gradient at Pd is what is left of large parts that cancel. In our repeats of gradients over 0.3 × 10²¹ V/m² that passed our other checks, our DFT code's and VASP's sizes differed by over a quarter at 3 of 36 sites of Pd and 12 of 55 of Pt."], "caution": "Some of these results are doubtful; see the notes after them.", "structure": {"cell": {"a": 5.694, "c": 3.941}, "sites": [["Sr", "1a", 0, 0, 0], ["Pd", "3g", 0.5, 0, 0.5], ["Ga", "2c", "1/3", "2/3", 0]], "relaxed_in": "r²SCAN", "starting_structure": "a calculated one from the Open Quantum Materials Database"}, "values": {"sites": {"Sr": {"Vzz_1e21_V_per_m2": 3.8, "asymmetry": 0.0, "isotope": "87Sr", "quadrupole_coupling_size_MHz": 28.1, "highest_NQR_line_MHz": 4.68}, "Pd": {"Vzz_1e21_V_per_m2": -5.65, "asymmetry": 0.55, "isotope": "105Pd", "quadrupole_coupling_size_MHz": 90.2, "highest_NQR_line_MHz": 25.7}, "Ga": {"Vzz_1e21_V_per_m2": -7.5, "asymmetry": 0.0, "Vzz_axis": "along c", "isotope": "69Ga", "quadrupole_coupling_size_MHz": 31.0, "highest_NQR_line_MHz": 15.5}}}, "ground_state": {"method": "r²SCAN", "program": "our DFT code", "energy_above_hull_meV_per_atom": 0, "magnetic_order": "none"}, "notes_on_the_results": {"notes": ["By Löwdin's projections, Ga's p orbital along the axis of Vzz holds 0.84 electrons, and the two across it 0.71 each on average. These counts move charge from anions to cations, so they compare only between sites with like neighbours, and to about 0.03 electron. In our tests an imbalance of under 0.2 electron followed the gradient poorly.", "At Sr and Pd, a coarser mesh of k-points may change the gradient by up to a quarter, or by 0.04 × 10²¹ V/m² where it is small."]}, "run_times": {"this_property": ["Our DFT code, r²SCAN single point with electric field gradients (6 atoms, 4,725 k-points): 10 s on 16 vCPUs (AMD EPYC).", "Our DFT code, r²SCAN single point with electric field gradients (6 atoms, 1,936 k-points): 17 s on 4 vCPUs (AMD EPYC).", "Our DFT code, r²SCAN single point (6 atoms, 1,053 k-points): 14 s on 4 vCPUs (AMD EPYC).", "Together these used 4.7 vCPU-minutes."]}}